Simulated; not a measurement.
{"material": "amorphous SiO₂/largely crystalline HfO₂ with an oxide layer of 75% Gd and 25% Be", "family": "dipole layers between amorphous silica and largely crystalline hafnia", "design": {"dopant": "Be", "codopant": "Gd", "share": 75}, "added_cations_1e14_per_cm2": {"Be": 1.81, "Gd": 5.44}, "method": "Learned potentials made this structure. NEP89 quenched the two films, and PET-MAD relaxed them, and then, with every mass set to 25 u, melted the middle of the stack at 5000 K, held it at 3200 K for 4.5 ps, cooled it to 1400 K in 9 ps and then to 100 K, and relaxed it. r²SCAN in VASP at 420 eV (PAW, Γ point, dipole correction) then relaxed it for up to 12 steps, towards 0.12 eV/Å. Atoms tagged 0 stayed where the potentials put them, and those tagged 2 moved as one body. A threshold shift is the vacuum step of a blank, which is the same stack with a layer of HfO₂, less this stack's. The learned potential is poor for open 4f shells, so it melted Y in place of Gd, and only the DFT relaxation tells the two apart. There Gd is trivalent, with its 4f electrons held in the core, so their levels are left out of the gap. Our DFT code has no PAW file of Eu, Gd or Yb with 4f in the core, so VASP calculated these cells. The undoped ones are our DFT code's.", "check_against_measurements": "This method missed its check: for six elements, differences between mean shifts were 0.32 V off, where 0.25 was allowed and predicting no change gives 0.44. That supports a large change's direction, and not its size. The other quantities are unchecked. No measured shift was compared for Be. Measured with Gd alone, in other stacks: about −0.35 V from a cap of unknown dose, though +0.11 V without the gate's silicon overlayer (Caraveo-Frescas et al., Applied Physics Letters, 2012).", "limits": "There is no silicon channel, gate metal or fixed charge, and the layer was put at the interface by hand. The potentials have no explicit long-range electrostatics. PET-MAD's energies favour large dipoles more than r²SCAN's do, so it probably exaggerates differences between layers. The slab's free faces can set its gap. The melt's height is fixed by an assumed volume for each oxide, which the added thickness mostly repeats.", "note": "This is one small glass. Its step scatters from glass to glass by 0.6 to 1.2 V, depending on the layer, so only the mean of many is a prediction. A state's shares are of its weight inside VASP's PAW spheres, and another division would give other shares.", "zero_of_the_shifts": "The blank only adds HfO₂ to HfO₂, which should shift nothing, yet its vacuum step lies 0.26 ± 0.05 V from that of the stack with no layer, for an unknown cause. So the zero of these shifts is unsure by about that much, and those from the blank were mostly more negative than the measured ones.", "threshold_shift_of_all_cells_V": {"mean": -0.339, "standard_error": 0.062, "cells": 125, "mean_from_the_stack_with_no_layer": -0.072}, "left_out_of_the_mean_because": "the gap was under 0.2 eV", "r2SCAN": {"vacuum_step_hafnia_less_silica_eV": -2.994, "slab_gap_eV": 0.065, "highest_filled_state_shares": {"O": 0.99, "Si": 0.01, "Hf": 0.0, "Gd": 0.0, "Be": 0.0}, "lowest_empty_state_shares": {"O": 0.16, "Si": 0.0, "Hf": 0.8, "Gd": 0.04, "Be": 0.0}, "threshold_shift_V": 1.318, "largest_force_left_eV_per_angstrom": 0.631, "dopants": {"Be": {"effective_coordination_number": 2.89, "oxygen_bond_angstrom": 1.566, "share_of_its_oxygens_on_Si": 0.83, "share_of_its_oxygens_on_Hf": 0.17}, "Gd": {"effective_coordination_number": 5.41, "oxygen_bond_angstrom": 2.288, "share_of_its_oxygens_on_Si": 0.39, "share_of_its_oxygens_on_Hf": 0.68}}, "Si_O_Si_bridges": 40, "oxygens_on_one_Si": 16, "O_O_bonds": 0}, "structure_from_the_learned_potentials": {"cell_angstrom": [10.5, 10.5, 29.0], "elements": "O O O O Si O O Si Si Si O O Si O O O O Si Si O O O O O Si Si O Si O O O O O Si Si Si O Si Si Si Si O O O O O O Si O O O O O O O O O O Si Si Si O O Si O O Si O O O Si O O O Hf O O Hf O O O Hf O O Hf O Hf Hf O O O O Hf Hf Hf O O O Hf Hf O O O O O O O Hf Hf Hf Hf O O Hf Hf O O O O Hf O O Hf Hf O Hf O Hf O O O Hf O O O O O O Hf O O O O O O Gd Gd O Be O Gd O O O Gd Gd O O Be O O O Gd", "tags": "0100101111100111011011101001101010000000011100100110101000010000011011102121121212222122211211122112222222111111122211111211211212121212222212111111111111111111111", "positions_angstrom": [[6.782, 2.084, 7.519], [8.797, 8.736, 10.68], [2.41, 1.189, 8.317], [6.141, 0.869, 5.28], [4.335, 6.285, 16.697], [6.708, 7.78, 6.548], [5.332, 6.267, 15.43], [0.078, 0.993, 11.443], [8.47, 7.315, 9.908], [7.598, 2.7, 15.049], [8.851, 3.606, 14.315], [4.824, 8.987, 5.4], [7.979, 6.825, 6.966], [5.139, 2.222, 11.972], [4.564, 6.246, 9.786], [9.618, 6.309, 10.448], [10.348, 5.186, 8.201], [2.565, 0.45, 9.762], [0.051, 6.309, 11.752], [9.706, 1.882, 7.922], [1.555, 1.168, 10.793], [1.006, 3.456, 17.352], [7.053, 6.799, 10.524], [5.014, 4.557, 7.716], [5.329, 0.783, 11.276], [10.426, 5.354, 6.586], [1.465, 5.712, 6.134], [10.175, 3.542, 13.358], [2.17, 9.356, 9.392], [2.702, 5.34, 8.412], [7.37, 7.86, 18.36], [10.083, 3.88, 6.029], [8.188, 9.418, 13.273], [9.359, 0.531, 8.756], [7.016, 2.098, 5.906], [4.957, 0.007, 6.008], [5.346, 5.989, 5.458], [6.513, 0.741, 8.376], [1.21, 9.049, 8.04], [5.143, 7.518, 6.068], [9.977, 2.309, 6.375], [5.738, 4.85, 11.879], [0.014, 10.06, 12.181], [1.486, 0.423, 17.209], [9.336, 6.486, 6.09], [7.905, 10.429, 8.395], [3.917, 0.164, 10.626], [2.366, 6.455, 7.285], [0.948, 1.643, 6.04], [6.179, 1.03, 9.92], [4.862, 7.417, 12.108], [7.331, 5.355, 7.155], [9.894, 7.504, 12.747], [8.602, 1.874, 5.566], [4.076, 3.69, 10.112], [1.222, 7.476, 7.83], [6.362, 3.542, 5.506], [3.753, 7.246, 6.931], [2.174, 0.802, 6.72], [6.185, 6.424, 11.86], [5.979, 4.816, 6.436], [10.334, 9.829, 8.315], [5.356, 10.391, 7.605], [4.13, 4.898, 9.033], [1.809, 9.721, 6.692], [1.575, 6.68, 11.496], [4.593, 3.723, 11.673], [3.577, 0.885, 5.9], [9.454, 0.986, 10.297], [3.403, 2.58, 15.829], [9.303, 8.968, 12.213], [8.545, 7.534, 8.286], [7.651, 5.597, 21.894], [9.369, 6.728, 20.017], [2.399, 6.716, 22.191], [2.617, 4.323, 19.312], [7.826, 5.603, 16.524], [9.401, 1.464, 22.192], [7.399, 1.351, 14.257], [7.649, 8.123, 21.702], [9.819, 1.774, 19.655], [4.149, 4.132, 23.291], [4.141, 2.876, 21.708], [5.9, 8.089, 23.654], [2.399, 1.467, 22.192], [8.37, 2.608, 16.545], [5.901, 6.715, 22.186], [4.149, 9.381, 23.288], [2.402, 5.282, 23.72], [7.36, 0.059, 18.204], [2.823, 5.766, 16.332], [0.646, 8.122, 21.704], [7.932, 5.844, 18.585], [9.878, 4.125, 16.378], [3.018, 10.4, 15.876], [5.903, 5.28, 23.714], [0.648, 2.873, 21.709], [9.834, 9.459, 19.446], [2.634, 2.616, 14.084], [5.901, 1.465, 22.19], [9.4, 2.837, 23.662], [2.397, 8.089, 23.66], [5.9, 0.029, 23.717], [2.401, 0.031, 23.718], [4.149, 0.35, 21.898], [7.649, 2.873, 21.706], [5.967, 1.638, 20.122], [3.022, 3.823, 17.362], [7.76, 9.202, 19.658], [0.864, 0.371, 19.021], [4.131, 7.945, 19.588], [2.719, 8.502, 15.439], [4.301, 2.595, 18.414], [0.65, 9.378, 23.289], [7.65, 9.377, 23.287], [9.401, 0.028, 23.719], [4.534, 7.704, 17.54], [0.806, 3.347, 14.524], [5.511, 9.434, 19.666], [5.992, 9.357, 17.13], [10.242, 8.471, 15.476], [7.65, 0.348, 21.9], [1.156, 7.303, 15.941], [4.251, 0.886, 19.381], [9.399, 8.086, 23.657], [0.668, 7.808, 19.577], [6.922, 4.283, 19.17], [7.652, 4.131, 23.287], [5.533, 6.582, 20.067], [9.399, 5.28, 23.716], [5.004, 9.968, 15.429], [0.65, 4.129, 23.293], [2.151, 9.305, 19.437], [5.899, 2.84, 23.658], [10.369, 5.781, 15.409], [0.65, 0.346, 21.899], [0.652, 5.595, 21.9], [2.399, 2.84, 23.664], [9.402, 6.714, 22.187], [4.141, 8.125, 21.704], [9.432, 4.5, 18.358], [4.149, 5.599, 21.899], [2.598, 0.697, 14.068], [2.442, 6.859, 20.13], [4.741, 5.076, 17.697], [5.461, 8.283, 14.091], [0.62, 3.784, 19.627], [6.984, 8.445, 15.699], [6.488, 5.143, 15.709], [10.286, 2.235, 12.424], [7.783, 2.283, 18.791], [0.742, 7.074, 17.82], [4.218, 10.451, 17.665], [7.023, 6.783, 13.22], [3.249, 7.586, 10.657], [8.625, 7.296, 14.831], [3.371, 3.855, 12.719], [5.955, 10.324, 12.409], [7.22, 0.16, 13.347], [6.386, 3.728, 15.186], [2.319, 1.439, 20.02], [10.341, 4.887, 12.516], [4.81, 4.312, 19.856]]}, "structure_after_r2SCAN": {"cell_angstrom": [10.5, 10.5, 29.0], "elements": "O O O O Si O O Si Si Si O O Si O O O O Si Si O O O O O Si Si O Si O O O O O Si Si Si O Si Si Si Si O O O O O O Si O O O O O O O O O O Si Si Si O O Si O O Si O O O Si O O O Hf O O Hf O O O Hf O O Hf O Hf Hf O O O O Hf Hf Hf O O O Hf Hf O O O O O O O Hf Hf Hf Hf O O Hf Hf O O O O Hf O O Hf Hf O Hf O Hf O O O Hf O O O O O O Hf O O O O O O Gd Gd O Be O Gd O O O Gd Gd O O Be O O O Gd", "tags": "0100101111100111011011101001101010000000011100100110101000010000011011102121121212222122211211122112222222111111122211111211211212121212222212111111111111111111111", "positions_angstrom": [[6.782, 2.084, 7.519], [8.738, 8.778, 10.696], [2.41, 1.189, 8.317], [6.141, 0.869, 5.28], [4.402, 6.397, 16.62], [6.708, 7.78, 6.548], [5.375, 6.392, 15.348], [0.088, 1.045, 11.421], [8.588, 7.324, 9.893], [7.646, 2.842, 14.918], [8.87, 3.764, 14.171], [4.824, 8.987, 5.4], [7.979, 6.825, 6.966], [5.084, 2.234, 11.985], [4.651, 6.235, 9.753], [9.914, 6.546, 10.406], [10.348, 5.186, 8.201], [2.573, 0.451, 9.749], [0.212, 6.452, 11.787], [9.706, 1.882, 7.922], [1.57, 1.162, 10.784], [1.102, 3.634, 17.29], [7.259, 6.631, 10.55], [5.014, 4.557, 7.716], [5.315, 0.815, 11.264], [10.426, 5.354, 6.586], [1.465, 5.712, 6.134], [10.222, 3.65, 13.271], [2.169, 9.366, 9.391], [2.702, 5.34, 8.412], [7.544, 7.983, 18.383], [10.083, 3.88, 6.029], [8.162, 9.471, 13.276], [9.359, 0.531, 8.756], [7.016, 2.098, 5.906], [4.957, 0.007, 6.008], [5.346, 5.989, 5.458], [6.513, 0.741, 8.376], [1.21, 9.049, 8.04], [5.143, 7.518, 6.068], [9.977, 2.309, 6.375], [5.758, 4.855, 11.908], [-0.017, 10.14, 12.206], [1.564, 0.5, 17.221], [9.336, 6.486, 6.09], [7.905, 10.429, 8.395], [3.925, 0.149, 10.62], [2.366, 6.455, 7.285], [0.948, 1.643, 6.04], [6.168, 1.051, 9.918], [5.039, 7.496, 12.006], [7.331, 5.355, 7.155], [9.943, 7.602, 12.758], [8.602, 1.874, 5.566], [4.071, 3.713, 10.136], [1.222, 7.476, 7.83], [6.362, 3.542, 5.506], [3.753, 7.246, 6.931], [2.174, 0.802, 6.72], [6.305, 6.402, 11.858], [5.979, 4.816, 6.436], [10.334, 9.829, 8.315], [5.356, 10.391, 7.605], [4.13, 4.898, 9.033], [1.809, 9.721, 6.692], [1.753, 6.821, 11.686], [4.591, 3.758, 11.688], [3.577, 0.885, 5.9], [9.456, 0.998, 10.293], [3.364, 2.571, 15.822], [9.286, 9.03, 12.203], [8.545, 7.534, 8.286], [7.78, 5.707, 21.782], [9.608, 6.674, 19.928], [2.528, 6.826, 22.078], [2.706, 4.415, 19.233], [7.833, 5.763, 16.472], [9.53, 1.575, 22.08], [7.45, 1.498, 14.112], [7.778, 8.234, 21.59], [9.907, 1.877, 19.638], [4.278, 4.243, 23.178], [4.27, 2.986, 21.595], [6.029, 8.199, 23.541], [2.528, 1.578, 22.08], [8.451, 2.713, 16.392], [6.03, 6.825, 22.073], [4.278, 9.492, 23.176], [2.531, 5.392, 23.608], [7.455, 0.188, 18.11], [2.891, 5.854, 16.277], [0.775, 8.233, 21.592], [8.035, 5.972, 18.493], [9.992, 4.168, 16.266], [3.073, 10.524, 15.851], [6.032, 5.391, 23.602], [0.777, 2.984, 21.597], [9.943, 9.532, 19.407], [2.628, 2.65, 14.066], [6.03, 1.576, 22.078], [9.529, 2.948, 23.55], [2.526, 8.2, 23.548], [6.029, 0.14, 23.605], [2.53, 0.142, 23.606], [4.278, 0.461, 21.786], [7.778, 2.983, 21.594], [6.09, 1.741, 20.028], [3.108, 3.934, 17.312], [7.856, 9.419, 19.575], [0.957, 0.48, 19.029], [4.206, 8.077, 19.504], [2.823, 8.611, 15.416], [4.384, 2.7, 18.341], [0.778, 9.488, 23.177], [7.779, 9.488, 23.175], [9.53, 0.138, 23.607], [4.613, 7.804, 17.48], [0.798, 3.384, 14.498], [5.606, 9.547, 19.552], [6.038, 9.502, 17.091], [10.341, 8.57, 15.487], [7.78, 0.458, 21.788], [1.243, 7.376, 15.868], [4.359, 1.016, 19.316], [9.528, 8.197, 23.544], [0.788, 7.906, 19.499], [7.019, 4.442, 19.096], [7.78, 4.242, 23.175], [5.638, 6.726, 19.969], [9.528, 5.391, 23.604], [5.062, 10.136, 15.409], [0.78, 4.24, 23.181], [2.253, 9.386, 19.4], [6.028, 2.951, 23.546], [10.445, 5.866, 15.398], [0.78, 0.457, 21.787], [0.781, 5.706, 21.788], [2.528, 2.95, 23.552], [9.531, 6.824, 22.075], [4.27, 8.236, 21.592], [9.449, 4.54, 18.214], [4.278, 5.709, 21.787], [2.561, 0.742, 14.05], [2.56, 6.936, 20.033], [4.815, 5.18, 17.615], [5.534, 8.424, 14.008], [0.661, 4.067, 19.577], [7.009, 8.555, 15.699], [6.535, 5.287, 15.598], [10.345, 2.339, 12.352], [7.896, 2.448, 18.666], [0.906, 7.17, 17.756], [4.246, 10.517, 17.649], [7.1, 6.781, 13.237], [3.366, 7.615, 10.587], [8.672, 7.391, 14.833], [3.364, 3.904, 12.732], [5.953, 10.372, 12.41], [7.245, 0.258, 13.291], [6.435, 3.862, 15.108], [2.454, 1.518, 19.959], [10.48, 4.997, 12.474], [4.913, 4.437, 19.801]]}, "run_times": ["melt and quench of 2 cells with the learned potential PET-MAD, 64 runs (163 atoms): 2,070 to 7,181 s each on 4 vCPUs (AMD EPYC, Intel Xeon).", "r²SCAN relaxation in VASP, 127 runs (163 atoms): 736 to 7,932 s each on 16 vCPUs (AMD EPYC, Intel Xeon).", "HSE06 single point in VASP, 4 runs (163 atoms): 1,262 to 3,246 s each on 16 vCPUs (AMD EPYC)."]}